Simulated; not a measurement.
{"formula": "BeSnN2", "space_group": "I-42d", "property": "second-order optical susceptibility", "method": {"name": "r²SCAN perturbation theory to third order, for the electrons at low frequency with the ions held", "program": "The DFT code, with our own scripts for the figures over directions", "known_error": "In our tests on 17 crystals with gaps over 1.5 eV in r²SCAN, a main entry was typically 15% from the one measured with infrared light and at worst 3 times it, in NaNO₂, and small entries were far rougher."}, "notes": ["The response has local fields but no excitons, and keeps r²SCAN's own gap, which is about 1.7 eV on its k-mesh, though a mesh can miss the band edges.", "d is half of χ⁽²⁾, in Voigt's notation with x, y and z along a, b and c. Symmetry, and Kleinman's at low frequency, gives the entries that aren't listed, and all change sign in the inverted crystal.", "A powder's d is Kurtz and Perry's root mean square over orientations, which ignores phase matching. The largest d is a size, without its sign.", "Miller's ratio is the powder's d over the cube of the mean linear susceptibility.", "A direction in square brackets is a lattice vector's.", "The values leave out spin–orbit coupling.", "The remaining notes are on the crystal's structure and ground state.", "The gap in r²SCAN is typically 20 to 30% too narrow, by our tests."], "caution": "The crystal's structure or ground state is in some doubt; see the notes after the results.", "structure": {"cell": {"a": 4.433, "c": 8.963}, "sites": [["Be", "4a", 0, 0, 0], ["Sn", "4b", 0, 0, 0.5], ["N", "8d", 0.1978, 0.25, 0.125]], "relaxed_in": "r²SCAN", "starting_structure": "a calculated one from the Open Quantum Materials Database"}, "values": {"powder_d_pm_per_V": 1.2, "largest_d_with_pump_and_harmonic_polarised_alike_pm_per_V": 1.64, "light_polarised_for_that_d": "along [221]", "d_pm_per_V": {"d14": 1.42}, "refractive_indices_for_light_polarised": {"across c": 2.489, "along c": 2.444}, "miller_ratio_pm_per_V": 0.009}, "ground_state": {"method": "r²SCAN", "program": "dft", "energy_above_hull_meV_per_atom": 85, "magnetic_order": "none"}, "notes_on_the_results": {"notes": ["The remaining notes are on the crystal's structure and ground state.", "Another structure of this formula, one built by analogy with a form of BeSiN₂, in space group Pna2_1, lies 28 meV per atom below the crystal."]}, "run_times": {"this_property": ["r²SCAN DFPT Raman tensors and χ⁽²⁾ with their ground state (8 atoms, 5×5×5 k-mesh, 10×10×10 k-mesh for the density and further k-points of its own for the field's response): 83 s on 16 vCPUs (Intel Xeon)."]}}